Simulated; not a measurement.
{"material": "amorphous Si₅₂Al₂₅Zr₂₃ oxide", "nominal_atomic_percent": {"Al": 8.7, "O": 65.22, "Si": 18.09, "Zr": 8.0}, "how_its_cells_were_made": "The learned potential PET-MAD-S 1.6 cooled 6 melts of about 100 atoms (starting temperature 3600 to 4300 K) at 80 to 95 K/ps, with its pressure corrected to DFT's, to 45% of their starting temperature, and then to 300 K in a few ps. VASP, in r²SCAN+rVV10 without spin, then relaxed each glass's atoms and volume at 0 K. Springs kept the hot anions from pairing. So fast a quench leaves more disorder than a real glass has, and the composition may really crystallise or unmix.", "cell": "Number 6 of 6. One cell's values scatter about the glass's.", "atoms_in_the_cell": {"Al": 8, "O": 64, "Si": 18, "Zr": 8}, "structure": {"method": "A learned potential's quench, last relaxed in r²SCAN+rVV10 by our DFT code.", "cubic_cell_side_angstrom": 10.771, "positions_angstrom": {"Al": [[9.83, 3.89, 2.37], [6.81, 2.44, 2.16], [1.78, 0.33, 10.48], [7.56, 0.59, 4.55], [6.8, 7.24, 5.11], [1.81, 3.39, 2.63], [5.47, 3.27, 9.22], [7.93, 3.67, 8.47]], "O": [[8.77, 8.23, 8.02], [8.54, 0.19, 8.09], [0.75, 4.72, 2.13], [2.2, 9.53, 9.66], [0.94, 8.53, 3.16], [6.94, 2.15, 8.78], [2.04, 0.01, 3.86], [6.35, 7.35, 8.78], [8.78, 4.94, 7.48], [1.8, 10.1, 1.29], [4.33, 9.62, 4.59], [5.56, 9.5, 0.58], [7.91, 8.75, 10.42], [6.86, 5.5, 5.54], [9.71, 2.92, 8.32], [9.26, 5.19, 1.25], [0.25, 4.68, 6.47], [4.92, 4.69, 10.0], [3.19, 0.13, 7.28], [2.62, 7.7, 4.94], [8.76, 2.36, 2.09], [4.03, 8.52, 7.66], [9.17, 4.52, 3.87], [4.06, 5.47, 1.61], [0.27, 6.41, 4.23], [7.47, 0.45, 10.55], [4.25, 2.24, 8.56], [1.69, 1.48, 8.92], [7.68, 4.06, 10.18], [6.53, 4.07, 2.71], [3.55, 0.57, 10.75], [2.79, 2.54, 1.48], [6.11, 8.3, 6.38], [2.53, 2.62, 6.64], [9.15, 1.36, 4.57], [4.76, 6.06, 7.06], [6.6, 1.24, 3.34], [3.97, 7.29, 10.5], [0.01, 0.58, 10.52], [9.35, 7.9, 2.41], [7.7, 9.85, 2.02], [4.06, 1.37, 4.98], [2.67, 3.5, 4.11], [10.4, 0.01, 2.68], [8.34, 9.65, 4.46], [0.38, 8.5, 5.88], [4.75, 3.81, 5.67], [3.63, 8.28, 2.46], [8.62, 7.41, 5.55], [6.31, 4.14, 7.77], [6.69, 0.35, 6.01], [8.63, 6.41, 9.82], [1.47, 7.18, 8.42], [5.5, 2.23, 0.89], [6.83, 6.21, 0.92], [7.04, 7.61, 3.39], [4.17, 0.47, 2.42], [0.2, 10.18, 7.58], [0.15, 5.05, 9.2], [2.43, 5.26, 10.19], [0.7, 7.05, 0.2], [4.98, 6.91, 4.32], [0.25, 2.51, 2.96], [5.95, 10.42, 8.51]], "Si": [[3.91, 8.07, 4.02], [8.17, 8.73, 3.07], [9.79, 1.46, 3.11], [2.94, 1.66, 7.89], [1.09, 10.1, 2.71], [5.27, 7.49, 7.59], [4.05, 1.56, 1.18], [7.87, 7.69, 9.24], [1.22, 6.19, 9.68], [3.9, 5.66, 10.76], [10.31, 4.42, 7.87], [1.04, 7.76, 4.62], [3.66, 0.23, 3.91], [3.46, 2.9, 5.33], [7.12, 9.82, 0.53], [7.2, 0.57, 8.95], [5.68, 4.85, 6.47], [8.03, 5.43, 0.18]], "Zr": [[3.68, 9.06, 0.56], [10.76, 6.61, 1.97], [1.95, 8.99, 7.83], [9.43, 5.51, 5.43], [9.29, 9.22, 6.48], [5.13, 10.28, 6.73], [10.37, 0.97, 8.73], [5.78, 5.8, 2.53]]}}, "density": {"method": "The volume that VASP's r²SCAN+rVV10 gave after the learned potential's quench.", "known_error": "It was 4% from the measured density (root mean square) in 45 oxide glasses and dense films.", "g_per_cm3": 3.29}, "thermal_conductivity": {"method": "Calculated by the harmonic theory of Allen and Feldman, in r²SCAN+rVV10 without spin, by our plane-wave PAW DFT code. That relaxed the cell's atoms again at its volume, to 0.003 eV/Å, and found its force constants by perturbation theory, at 500 eV and Γ. They were interpolated to 4×4×4 wavevectors, with the long-ranged forces of the Born charges. A mode's diffusivity sums its couplings to the others by the heat flux, and we gave that sum's delta function a Gaussian's standard deviation of 1.4 meV, which is four spacings of the lower half of the modes. The modes have Bose–Einstein statistics, and the structure is frozen at every temperature. Anharmonicity, the long free paths of sound waves, any electrons' heat and a film's interfaces are left out.", "known_error": "It usually reads low, and it failed its check on films. For about 55 bulk oxide glasses at room temperature, it gave a median 0.8 of the measured value, and 0.65 to 1.1 for eight in ten. About a quarter of those were measured as diffusivities, which we multiplied by our own heat capacities. For 19 oxide and nitride films the median was 0.8 too, but that range was 0.5 to 1.6, and it predicted the changes between one laboratory's films no better than assuming none. In–Zn and In–Ga–Zn oxides read 0.45 to 0.75, and no oxide of Hf or Zr could be checked. Other temperatures are nearly unchecked, and the cold values can be much lower still, as Si₃N₄'s was at 100 K.", "cautions": ["Some of these results are doubtful; see the notes after them."], "at_300_k_w_per_m_k": 0.904, "along_x_y_and_z_at_300_k_w_per_m_k": [0.91, 0.904, 0.898], "by_temperature_w_per_m_k": {"100 K": 0.453, "150 K": 0.628, "200 K": 0.751, "250 K": 0.839, "300 K": 0.904, "400 K": 0.993, "500 K": 1.05, "600 K": 1.08}, "notes_on_the_results": {"cautions": ["In this cell, some interpolated modes away from Γ are imaginary, and are left out."]}}, "dielectric_response": {"method": "Perturbation theory in r²SCAN+rVV10 by our DFT code, on a shifted 2×2×2 mesh, with the ions' part from the harmonic modes at Γ. One soft mode can dominate that part in a cell.", "known_error": "These weren't themselves checked against measurements. In 356 oxide cells both constants were a median 2% above those of a method in VASP, whose static constant erred by about 25% against measured oxides. That one was 1.6 to 1.8 times too high for five of nine films with much La or Zr, and only 0.4 to 0.6 of the four highest measured constants, those of Nb₂O₅, SrTa₂O₆, LaLuO₃ and a bismuth borate.", "electronic_dielectric_constant": 2.88, "static_dielectric_constant": 9.07, "mean_born_charges_e": {"Al": 2.92, "O": -1.87, "Si": 3.37, "Zr": 4.45}}, "run_times": ["r²SCAN+rVV10 relaxation, perturbation theory with a field and Allen–Feldman sums in our DFT code (98 atoms): 446 s on 16 vCPUs (AMD EPYC)."]}